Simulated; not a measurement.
{"formula": "BaAu9Zn3", "space_group": "C2/m", "property": "plasma frequency and Fermi velocity", "method": {"name": "r²SCAN", "program": "The DFT code and BoltzTraP2 26.3.1", "known_error": "In our tests on 28 metals, its plasma frequencies missed the measured ones by 13% in the median and were mostly too high, most of all in the magnets Fe and FeSn, at 1.7 and 2.6 times the measured."}, "notes": ["BoltzTraP2 interpolated the bands from 5392 irreducible k-points. The sums over the Fermi surface are at 300 K, without spin–orbit coupling. The plasma frequency is Drude's, unscreened. All electrons are taken to have one mean free path λ, which isn't calculated. Correlations that make electrons heavier are left out."], "values": {"plasma_frequency_eV": 5.16, "rms_fermi_velocity_1e5_m_per_s": 8.27, "resistivity_times_mean_free_path_1e-16_ohm_m2": 16.0, "lowest_plasma_frequency_eV": 4.9, "highest_plasma_frequency_eV": 5.29, "resistivity_times_mean_free_path_along_best_axis_1e-16_ohm_m2": 15.3, "resistivity_times_mean_free_path_along_worst_axis_1e-16_ohm_m2": 16.8}, "structure": {"cell": {"a": 5.429, "b": 13.734, "c": 6.861, "beta": 108.64}, "sites": [["Ba", "2a", 0, 0, 0], ["Au", "2c", 0, 0, 0.5], ["Au", "8j", 0.0825, 0.3856, 0.2237], ["Au", "8j", 0.1348, 0.1789, 0.3366], ["Zn", "2d", 0, 0.5, 0.5], ["Zn", "4e", 0.25, 0.25, 0]], "relaxed_in": "r²SCAN", "starting_structure": "a calculated one from the Alexandria database"}, "ground_state": {"method": "r²SCAN", "program": "dft", "energy_above_hull_meV_per_atom": 33, "magnetic_order": "none"}, "notes_on_the_results": {"notes": ["The plasma frequency is 5.29 eV along b, 5.28 at 11° from [10−1] and 4.90 at 20° from the normal to the bc plane, with a root mean square of 5.16. On their own k-mesh, these sums have 0.28 states per eV and atom at the Fermi level.", "The resistivity times λ is 15.3 × 10⁻¹⁶ Ω m² at 4° from [10−1], 16.0 along b and 16.8 at 10° from [101], with a harmonic mean of 16.0."]}, "run_times": {"this_property": ["r²SCAN single point with band energies, 17 runs (13 atoms, 240 k-points): from 29 s (bands at 615 k-points) to 89 s (bands at 770 k-points) on 16 vCPUs, summing to 12 min.", "BoltzTraP2, band interpolation and Boltzmann transport, 4 runs (13 atoms): from 6 s (5 bands, 114 irreducible k-points) to 19 s (6 bands, 1,845 irreducible k-points) on 4 vCPUs (AMD EPYC), summing to 41 s.", "BoltzTraP2, band interpolation and Boltzmann transport (13 atoms, 6 bands, 5,392 irreducible k-points): 72 s on 32 vCPUs (Intel Xeon).", "Together these used 4.0 vCPU-hours."]}}